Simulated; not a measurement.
{"formula": "RbAg2AsS4", "space_group": "I222", "property": "relaxed structure and formation energy", "method": {"name": "r²SCAN+rVV10", "program": "dft", "known_error": "On compounds with a large volume per atom in our tests, it missed measured formation enthalpies by 0.06 eV per atom and volumes by 1.7% on average. Its competing phases and elements may have used any of our builds. Put on one zero, their energies agreed within 0.13 meV per atom in nine of ten, but about one magnetic run in fifty ended in another state."}, "notes": ["A learned potential took the relaxation's first steps, and DFT finished it. No distortion of lower symmetry was looked for, except any that an order of spins or orbitals brings, so the crystal may be unstable against one.", "The hull is built from a list of measured and predicted phases of these elements, in the same method. Most of those were relaxed by a learned potential and then loosely by DFT, which in a few left the potential's cell as it was.", "In our tests the cohesive energies of 22 transition metals missed by 0.4 eV per atom on average, and a compound carries its elements' errors in proportion.", "The formation energy is relative to bcc Rb, fcc Ag, grey As and orthorhombic S₈.", "Our list of phases has no other structure of this formula, so none was compared.", "r²SCAN+rVV10 puts Cu's and Ag's filled d levels too high, so such a compound's gap is typically 0.6 to 1.1 eV too narrow, and can close."], "values": {"formation_energy_eV_per_atom": -0.463, "energy_above_hull_meV_per_atom": 0, "cohesive_energy_eV_per_atom": 3.28, "band_gap_eV": 0.93, "gap_is_direct": false, "least_direct_gap_eV": 0.96, "density_g_per_cm3": 4.36, "volume_Å3_per_atom": 24.03, "magnetic_order": "none", "dimensions_of_bonding": 3, "is_polar": false, "nearest_neighbours_Å": {"As–S": 2.18, "Ag–S": 2.48, "Rb–S": 3.28}, "neighbours": {"Rb": "8 S (4 at 3.28 and 4 at 3.40 Å) [RbS₈ triangular dodecahedron]", "Ag": "4 S (2 at 2.48 and 2 at 2.83 Å, the nearest two 162° apart) [AgS₄, with angles of 92, 96, 127 and 162°]", "As": "4 S at 2.18 Å [AsS₄ tetrahedron]", "S": "1 As at 2.18 Å, 2 Ag at 2.48 and 2.83 Å and 2 Rb at 3.28 and 3.40 Å"}, "shortest_distances_of_other_pairs_Å": {"Ag–Ag": 3.25, "Rb–Ag": 3.86}, "lowest_mixture_of_other_formulas": [{"formula": "Rb2AgAsS4", "space_group": "P-1", "share_of_atoms": 0.333, "formation_energy_eV_per_atom": -0.766, "structure_is_from": "OQMD"}, {"formula": "Ag7AsS6", "space_group": "P2_13", "share_of_atoms": 0.292, "formation_energy_eV_per_atom": -0.14, "structure_is_from": "the Materials Project"}, {"formula": "Rb2AgAs3S6", "space_group": "P2_1/c", "share_of_atoms": 0.25, "formation_energy_eV_per_atom": -0.6, "structure_is_by_analogy": true}, {"formula": "AgS2", "space_group": "Pa-3", "share_of_atoms": 0.125, "formation_energy_eV_per_atom": -0.093, "structure_is_by_analogy": true}], "energy_above_that_mixture_meV_per_atom": -6}, "structure": {"cell": {"a": 6.648, "b": 7.01, "c": 8.249}, "sites": [["Rb", "2a", 0, 0, 0], ["Ag", "4j", 0, 0.5, 0.197], ["As", "2c", 0, 0, 0.5], ["S", "8k", 0.1875, 0.1844, 0.3497]], "relaxed_in": "r²SCAN+rVV10", "before_relaxation": {"source": "a calculated one from the Alexandria database", "space_group": "I222", "cell": {"a": 6.576, "b": 7.475, "c": 8.654}, "sites": [["Rb", "2a", 0, 0, 0], ["Ag", "4j", 0, 0.5, 0.1791], ["As", "2c", 0, 0, 0.5], ["S", "8k", 0.1888, 0.1747, 0.3516]]}}, "notes_on_the_results": {"notes": ["Through its 4 S, Ag shares corners with 4 Ag (Ag–S–Ag 135°) and 4 As. Through its 4 S, As shares corners with 8 Ag. That count leaves out Rb.", "No moments survive from a start with parallel spins.", "The band gap is indirect, from the zone-boundary point k = (0, 0, 1) to Γ. The least direct gap lies at the zone-boundary point k = (0, 0, 1). Here k is in the reciprocal axes of the conventional cell."]}, "run_times": {"relaxation_and_ground_state": ["The learned potential PET-MAD, first guess at the structure, which DFT may not use (8 atoms): 11 s on 4 vCPUs (AMD EPYC).", "r²SCAN+rVV10 single point, 3 runs (8 atoms): from 9 s (48 k-points, spin-polarised) to 12 s (6×6×6 k-mesh) on 4 vCPUs, summing to 31 s.", "r²SCAN+rVV10 relaxation (8 atoms, 96 k-points, 7 steps): 15 s on 4 vCPUs (AMD EPYC 9R45).", "r²SCAN+rVV10 single point with band energies, 2 runs (8 atoms, 5×5×5 k-mesh): 15 s (bands at 17 k-points) and 37 s (bands at 153 k-points) on 4 vCPUs (Intel Xeon).", "Together these used 7.3 vCPU-minutes."]}}